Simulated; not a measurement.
{"formula": "Sc5Ni2RhIn2", "space_group": "P4/mbm", "property": "Bader charges", "method": {"name": "r²SCAN, with Bader's analysis of the density", "program": "our DFT code", "known_error": "In our tests on over 100 crystals, our DFT code's and VASP's mean charges of an element differed by 0.01 e in the median, and by about 0.3 e at most, in perchlorates, where our DFT code's match a calculation with all the electrons."}, "notes": ["A Bader charge is not an oxidation state: in a salt it's usually smaller, and in an alloy it also counts how the atoms share the space.", "Our own script averages the atoms' charges, and gives any maximum of the density on a bond between two like atoms of a non-metal or metalloid to those atoms.", "Electrons between the atoms, as in an electride, count as an atom's unless the density has a maximum there."], "structure": {"cell": {"a": 10.837, "c": 3.235}, "sites": [["Sc", "2c", 0, 0.5, 0.5], ["Sc", "8j", 0.0667, 0.1979, 0.5], ["Ni", "4g", 0.3681, 0.8681, 0], ["Rh", "2a", 0, 0, 0], ["In", "4g", 0.1748, 0.6748, 0]], "relaxed_in": "r²SCAN", "starting_structure": "a calculated one from the Alexandria database"}, "values": {"mean_charges_e": {"Sc": 1.44, "Ni": -1.63, "Rh": -2.23, "In": -0.86}, "mean_basin_volumes_Å3": {"Sc": 11.9, "Ni": 21.3, "Rh": 29.3, "In": 29.3}}, "ground_state": {"method": "r²SCAN", "program": "our DFT code", "energy_above_hull_meV_per_atom": 73, "magnetic_order": "none"}, "run_times": {"this_property": ["Our DFT code, r²SCAN single point with Bader charges (20 atoms, 256 k-points, spin-polarised): 2.7 min on 16 vCPUs (Intel Xeon)."]}}